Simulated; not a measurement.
{"series": "Core levels after adsorption of trimethylsilyl compounds, Me3SiX, on dried amorphous SiO₂, with strained, exposed Si and 1.4 free OH per nm²", "what_changes": "the group X", "about": "These values are gathered from the members' own records, and the series may have further members that aren't given here. A pair of members is compared in the methods that have both. The methods disagree on it if two put it in opposite orders, each by more than any stated margin, and it's otherwise too close to tell if one is within that margin. Signs are counted likewise. A percentage is null where the mean size is within the margin. Agreement between methods doesn't show that they're right.", "quantities": [{"quantity": "Si 2p3/2 binding energy from the clean face's vacuum level, in eV", "methods_and_checks": ["Plane-wave PAW DFT in VASP 6.6.1, as the difference of total energies with and without a core hole, corrected on a surface for the hole's periodic images. Each functional takes the same structure, which r²SCAN+rVV10 in our DFT code relaxed, mostly from a learned potential's proposal. Each element's binding energies are tied to one measured line, so the functionals' agreement on their size shows little, and it's their changes between members that test them. The runs have a frozen core, and on our test molecules r²SCAN's 2p shifts of Al, Si, P and S were on average 6 to 7% larger than all-electron PySCF's, by up to 0.6 eV, and some metals' were off by as large a share or more. A small shift whose initial- and final-state parts nearly cancel can be off by a larger one. A member with unlike atoms of an element gives the sort that its note names. Unless the quantity names an element, that atom can be of another element from one member to the next, as the one that binds comes first. Outside metals each face has its own zero, its vacuum level, so a change of binding energy between faces includes that of their potentials, and spectra wouldn't show it as it stands. Members can differ in their site and coverage, and their own records have the known errors."], "members": [{"member": "SiHMe3", "note": "2p3/2 of Si in SiHMe3, bonded to H and 3 C; its sort is unchecked against measurements", "r²SCAN": 107.07, "HSE06": 107.14, "PBEsol": 107.0}, {"member": "SiMe3(OMe)", "note": "2p3/2 of Si in SiMe3(OMe), bonded to O and 3 C; its sort is unchecked against measurements", "r²SCAN": 107.83, "HSE06": 107.88, "PBEsol": 107.75}, {"member": "SiMe3(OEt)", "note": "2p3/2 of Si in SiMe3(OEt), bonded to O and 3 C; its sort is unchecked against measurements", "r²SCAN": 107.54, "HSE06": 107.58, "PBEsol": 107.46}, {"member": "SiMe3(NMe2)", "note": "2p3/2 of Si in SiMe3(NMe2), bonded to 3 C and N; its sort is unchecked against measurements", "r²SCAN": 107.09, "HSE06": 107.14, "PBEsol": 107.03}, {"member": "SiMe3(NEt2)", "note": "2p3/2 of Si in SiMe3(NEt2), bonded to 3 C and N; its sort is unchecked against measurements", "r²SCAN": 107.21, "HSE06": 107.26, "PBEsol": 107.15}, {"member": "SiMe3(NC4H8)", "note": "2p3/2 of Si in SiMe3(NC4H8), bonded to 3 C and N; its sort is unchecked against measurements", "r²SCAN": 107.23, "HSE06": 107.28, "PBEsol": 107.17}, {"member": "SiMe3(NHSiMe3)", "note": "2p3/2 of Si in SiMe3(NHSiMe3), bonded to 3 C and N; its sort is unchecked against measurements", "r²SCAN": 107.14, "HSE06": 107.19, "PBEsol": 107.07}], "agreement": {"margin": 0.1, "all methods": {"on_each_member's_sign": {"agree": 7, "disagree": 0}, "on_each_pair's_order": {"agree": 15, "disagree": 0, "too_close_to_tell": 6}}, "HSE06 against r²SCAN": {"on_each_member's_sign": {"agree": 7, "disagree": 0}, "on_each_pair's_order": {"agree": 15, "disagree": 0, "too_close_to_tell": 6}, "mean_difference": 0.0514, "mean_absolute_difference_as_percent_of_the_mean_size": 0.0, "mean_absolute_difference_in_changes_between_members_as_percent_of_their_mean_size": 2.8}, "PBEsol against r²SCAN": {"on_each_member's_sign": {"agree": 7, "disagree": 0}, "on_each_pair's_order": {"agree": 15, "disagree": 0, "too_close_to_tell": 6}, "mean_difference": -0.0686, "mean_absolute_difference_as_percent_of_the_mean_size": 0.1, "mean_absolute_difference_in_changes_between_members_as_percent_of_their_mean_size": 3.4}}}, {"quantity": "shift of the named atom's line from the free molecule's, in eV", "methods_and_checks": ["Plane-wave PAW DFT in VASP 6.6.1, as the difference of total energies with and without a core hole, corrected on a surface for the hole's periodic images. Each functional takes the same structure, which r²SCAN+rVV10 in our DFT code relaxed, mostly from a learned potential's proposal. Each element's binding energies are tied to one measured line, so the functionals' agreement on their size shows little, and it's their changes between members that test them. The runs have a frozen core, and on our test molecules r²SCAN's 2p shifts of Al, Si, P and S were on average 6 to 7% larger than all-electron PySCF's, by up to 0.6 eV, and some metals' were off by as large a share or more. A small shift whose initial- and final-state parts nearly cancel can be off by a larger one. A member with unlike atoms of an element gives the sort that its note names. Unless the quantity names an element, that atom can be of another element from one member to the next, as the one that binds comes first. Outside metals each face has its own zero, its vacuum level, so a change of binding energy between faces includes that of their potentials, and spectra wouldn't show it as it stands. Members can differ in their site and coverage, and their own records have the known errors."], "members": [{"member": "SiHMe3", "note": "2p3/2 of Si in SiHMe3, bonded to H and 3 C; counted from free SiHMe3's Si bonded to H and 3 C; its sort is unchecked against measurements", "r²SCAN": 1.1, "HSE06": 1.15, "PBEsol": 1.01}, {"member": "SiMe3(OMe)", "note": "2p3/2 of Si in SiMe3(OMe), bonded to O and 3 C; counted from free SiMe3(OMe)'s Si bonded to O and 3 C; its sort is unchecked against measurements", "r²SCAN": 1.52, "HSE06": 1.54, "PBEsol": 1.45}, {"member": "SiMe3(OEt)", "note": "2p3/2 of Si in SiMe3(OEt), bonded to O and 3 C; counted from free SiMe3(OEt)'s Si bonded to O and 3 C; its sort is unchecked against measurements", "r²SCAN": 1.29, "HSE06": 1.31, "PBEsol": 1.23}, {"member": "SiMe3(NMe2)", "note": "2p3/2 of Si in SiMe3(NMe2), bonded to 3 C and N; counted from free SiMe3(NMe2)'s Si bonded to N and 3 C; its sort is unchecked against measurements", "r²SCAN": 1.24, "HSE06": 1.27, "PBEsol": 1.17}, {"member": "SiMe3(NEt2)", "note": "2p3/2 of Si in SiMe3(NEt2), bonded to 3 C and N; counted from free SiMe3(NEt2)'s Si bonded to N and 3 C; its sort is unchecked against measurements", "r²SCAN": 1.45, "HSE06": 1.48, "PBEsol": 1.39}, {"member": "SiMe3(NC4H8)", "note": "2p3/2 of Si in SiMe3(NC4H8), bonded to 3 C and N; counted from free SiMe3(NC4H8)'s Si bonded to N and 3 C; its sort is unchecked against measurements", "r²SCAN": 1.53, "HSE06": 1.55, "PBEsol": 1.47}, {"member": "SiMe3(NHSiMe3)", "note": "2p3/2 of Si in SiMe3(NHSiMe3), bonded to 3 C and N; counted from free SiMe3(NHSiMe3)'s Si bonded to N and 3 C; its sort is unchecked against measurements", "r²SCAN": 1.25, "HSE06": 1.28, "PBEsol": 1.18}], "agreement": {"margin": 0.1, "all methods": {"on_each_member's_sign": {"agree": 7, "disagree": 0}, "on_each_pair's_order": {"agree": 15, "disagree": 0, "too_close_to_tell": 6}}, "HSE06 against r²SCAN": {"on_each_member's_sign": {"agree": 7, "disagree": 0}, "on_each_pair's_order": {"agree": 15, "disagree": 0, "too_close_to_tell": 6}, "mean_difference": 0.0286, "mean_absolute_difference_as_percent_of_the_mean_size": 2.1, "mean_absolute_difference_in_changes_between_members_as_percent_of_their_mean_size": 5.9}, "PBEsol against r²SCAN": {"on_each_member's_sign": {"agree": 7, "disagree": 0}, "on_each_pair's_order": {"agree": 15, "disagree": 0, "too_close_to_tell": 6}, "mean_difference": -0.0686, "mean_absolute_difference_as_percent_of_the_mean_size": 5.1, "mean_absolute_difference_in_changes_between_members_as_percent_of_their_mean_size": 5.9}}}, {"quantity": "C 1s binding energy from the clean face's vacuum level, in eV", "methods_and_checks": ["Plane-wave PAW DFT in VASP 6.6.1, as the difference of total energies with and without a core hole, corrected on a surface for the hole's periodic images. Each functional takes the same structure, which r²SCAN+rVV10 in our DFT code relaxed, mostly from a learned potential's proposal. Each element's binding energies are tied to one measured line, so the functionals' agreement on their size shows little, and it's their changes between members that test them. The runs have a frozen core, and on our test molecules r²SCAN's 2p shifts of Al, Si, P and S were on average 6 to 7% larger than all-electron PySCF's, by up to 0.6 eV, and some metals' were off by as large a share or more. A small shift whose initial- and final-state parts nearly cancel can be off by a larger one. A member with unlike atoms of an element gives the sort that its note names. Unless the quantity names an element, that atom can be of another element from one member to the next, as the one that binds comes first. Outside metals each face has its own zero, its vacuum level, so a change of binding energy between faces includes that of their potentials, and spectra wouldn't show it as it stands. Members can differ in their site and coverage, and their own records have the known errors."], "members": [{"member": "SiHMe3", "note": "1s of C in SiHMe3, bonded to 3 H and Si; its sort is unchecked against measurements", "r²SCAN": 290.48, "HSE06": 290.52, "PBEsol": 290.47}, {"member": "SiMe3(OMe)", "note": "1s of C in SiMe3(OMe), bonded to 3 H and Si; its sort is unchecked against measurements", "r²SCAN": 290.66, "HSE06": 290.7, "PBEsol": 290.65}, {"member": "SiMe3(OEt)", "note": "1s of C in SiMe3(OEt), bonded to 3 H and Si; the mean of 1 at 289.90 and 2 at 290.59 in r²SCAN; its sort is unchecked against measurements", "r²SCAN": 290.36, "HSE06": 290.4, "PBEsol": 290.36}, {"member": "SiMe3(NMe2)", "note": "1s of C in SiMe3(NMe2), bonded to 3 H and N; its sort is unchecked against measurements", "r²SCAN": 291.93, "HSE06": 291.98, "PBEsol": 291.85}, {"member": "SiMe3(NEt2)", "note": "1s of C in SiMe3(NEt2), bonded to 3 H and Si; its sort is unchecked against measurements", "r²SCAN": 290.57, "HSE06": 290.6, "PBEsol": 290.57}, {"member": "SiMe3(NC4H8)", "note": "1s of C in SiMe3(NC4H8), bonded to 3 H and Si; its sort is unchecked against measurements", "r²SCAN": 290.4, "HSE06": 290.44, "PBEsol": 290.4}, {"member": "SiMe3(NHSiMe3)", "note": "1s of C in SiMe3(NHSiMe3), bonded to 3 H and Si; the mean of 1 at 289.87 and 5 at 290.58 in r²SCAN; its sort is unchecked against measurements", "r²SCAN": 290.46, "HSE06": 290.5, "PBEsol": 290.46}], "agreement": {"margin": 0.1, "all methods": {"on_each_member's_sign": {"agree": 7, "disagree": 0}, "on_each_pair's_order": {"agree": 13, "disagree": 0, "too_close_to_tell": 8}}, "HSE06 against r²SCAN": {"on_each_member's_sign": {"agree": 7, "disagree": 0}, "on_each_pair's_order": {"agree": 13, "disagree": 0, "too_close_to_tell": 8}, "mean_difference": 0.04, "mean_absolute_difference_as_percent_of_the_mean_size": 0.0, "mean_absolute_difference_in_changes_between_members_as_percent_of_their_mean_size": 1.1}, "PBEsol against r²SCAN": {"on_each_member's_sign": {"agree": 7, "disagree": 0}, "on_each_pair's_order": {"agree": 14, "disagree": 0, "too_close_to_tell": 7}, "mean_difference": -0.0143, "mean_absolute_difference_as_percent_of_the_mean_size": 0.0, "mean_absolute_difference_in_changes_between_members_as_percent_of_their_mean_size": 5.1}}}, {"quantity": "shift from the substrate's own line, of a surface atom that the species has changed, in eV", "methods_and_checks": ["Plane-wave PAW DFT in VASP 6.6.1, as the difference of total energies with and without a core hole, corrected on a surface for the hole's periodic images. Each functional takes the same structure, which r²SCAN+rVV10 in our DFT code relaxed, mostly from a learned potential's proposal. Each element's binding energies are tied to one measured line, so the functionals' agreement on their size shows little, and it's their changes between members that test them. The runs have a frozen core, and on our test molecules r²SCAN's 2p shifts of Al, Si, P and S were on average 6 to 7% larger than all-electron PySCF's, by up to 0.6 eV, and some metals' were off by as large a share or more. A small shift whose initial- and final-state parts nearly cancel can be off by a larger one. A member with unlike atoms of an element gives the sort that its note names. Unless the quantity names an element, that atom can be of another element from one member to the next, as the one that binds comes first. Outside metals each face has its own zero, its vacuum level, so a change of binding energy between faces includes that of their potentials, and spectra wouldn't show it as it stands. Members can differ in their site and coverage, and their own records have the known errors."], "members": [{"member": "SiHMe3", "note": "2p3/2 of surface Si bonded to 4 O and H; its sort is unchecked against measurements", "r²SCAN": 0.47, "HSE06": 0.55, "PBEsol": 0.42}, {"member": "SiMe3(OMe)", "note": "2p3/2 of surface Si bonded to 4 O, and to O of the species; its sort is unchecked against measurements", "r²SCAN": 0.63, "HSE06": 0.66, "PBEsol": 0.58}, {"member": "SiMe3(OEt)", "note": "2p3/2 of surface Si bonded to 4 O, and to O of the species; its sort is unchecked against measurements", "r²SCAN": 0.52, "HSE06": 0.55, "PBEsol": 0.48}, {"member": "SiMe3(NMe2)", "note": "2p3/2 of surface Si bonded to 4 O, and to N of the species; its sort is unchecked against measurements", "r²SCAN": 0.17, "HSE06": 0.21, "PBEsol": 0.15}, {"member": "SiMe3(NEt2)", "note": "2p3/2 of surface Si bonded to 4 O, and to N of the species; its sort is unchecked against measurements", "r²SCAN": 0.3, "HSE06": 0.34, "PBEsol": 0.27}, {"member": "SiMe3(NC4H8)", "note": "2p3/2 of surface Si bonded to 4 O, and to N of the species; its sort is unchecked against measurements", "r²SCAN": 0.26, "HSE06": 0.31, "PBEsol": 0.24}, {"member": "SiMe3(NHSiMe3)", "note": "2p3/2 of surface Si bonded to 4 O, and to N of the species; its sort is unchecked against measurements", "r²SCAN": 0.27, "HSE06": 0.3, "PBEsol": 0.24}], "agreement": {"margin": 0.1, "all methods": {"on_each_member's_sign": {"agree": 7, "disagree": 0}, "on_each_pair's_order": {"agree": 14, "disagree": 0, "too_close_to_tell": 7}}, "HSE06 against r²SCAN": {"on_each_member's_sign": {"agree": 7, "disagree": 0}, "on_each_pair's_order": {"agree": 15, "disagree": 0, "too_close_to_tell": 6}, "mean_difference": 0.0429, "mean_absolute_difference_as_percent_of_the_mean_size": 11.5, "mean_absolute_difference_in_changes_between_members_as_percent_of_their_mean_size": 9.5}, "PBEsol against r²SCAN": {"on_each_member's_sign": {"agree": 7, "disagree": 0}, "on_each_pair's_order": {"agree": 14, "disagree": 0, "too_close_to_tell": 7}, "mean_difference": -0.0343, "mean_absolute_difference_as_percent_of_the_mean_size": 9.2, "mean_absolute_difference_in_changes_between_members_as_percent_of_their_mean_size": 7.6}}}, {"quantity": "O 1s binding energy from the clean face's vacuum level, in eV", "methods_and_checks": ["Plane-wave PAW DFT in VASP 6.6.1, as the difference of total energies with and without a core hole, corrected on a surface for the hole's periodic images. Each functional takes the same structure, which r²SCAN+rVV10 in our DFT code relaxed, mostly from a learned potential's proposal. Each element's binding energies are tied to one measured line, so the functionals' agreement on their size shows little, and it's their changes between members that test them. The runs have a frozen core, and on our test molecules r²SCAN's 2p shifts of Al, Si, P and S were on average 6 to 7% larger than all-electron PySCF's, by up to 0.6 eV, and some metals' were off by as large a share or more. A small shift whose initial- and final-state parts nearly cancel can be off by a larger one. A member with unlike atoms of an element gives the sort that its note names. Unless the quantity names an element, that atom can be of another element from one member to the next, as the one that binds comes first. Outside metals each face has its own zero, its vacuum level, so a change of binding energy between faces includes that of their potentials, and spectra wouldn't show it as it stands. Members can differ in their site and coverage, and their own records have the known errors."], "members": [{"member": "SiMe3(OMe)", "note": "1s of O in SiMe3(OMe), bonded to C and Si, and to Si of the surface; its sort is unchecked against measurements", "r²SCAN": 540.06, "HSE06": 540.05, "PBEsol": 540.07}, {"member": "SiMe3(OEt)", "note": "1s of O in SiMe3(OEt), bonded to C and Si, and to Si of the surface; its sort is unchecked against measurements", "r²SCAN": 539.59, "HSE06": 539.59, "PBEsol": 539.61}], "agreement": {"margin": 0.1, "all methods": {"on_each_member's_sign": {"agree": 2, "disagree": 0}, "on_each_pair's_order": {"agree": 1, "disagree": 0}}, "HSE06 against r²SCAN": {"on_each_member's_sign": {"agree": 2, "disagree": 0}, "on_each_pair's_order": {"agree": 1, "disagree": 0}, "mean_difference": -0.005, "mean_absolute_difference_as_percent_of_the_mean_size": 0.0, "mean_absolute_difference_in_changes_between_members_as_percent_of_their_mean_size": 2.1}, "PBEsol against r²SCAN": {"on_each_member's_sign": {"agree": 2, "disagree": 0}, "on_each_pair's_order": {"agree": 1, "disagree": 0}, "mean_difference": 0.015, "mean_absolute_difference_as_percent_of_the_mean_size": 0.0, "mean_absolute_difference_in_changes_between_members_as_percent_of_their_mean_size": 2.1}}}, {"quantity": "N 1s binding energy from the clean face's vacuum level, in eV", "methods_and_checks": ["Plane-wave PAW DFT in VASP 6.6.1, as the difference of total energies with and without a core hole, corrected on a surface for the hole's periodic images. Each functional takes the same structure, which r²SCAN+rVV10 in our DFT code relaxed, mostly from a learned potential's proposal. Each element's binding energies are tied to one measured line, so the functionals' agreement on their size shows little, and it's their changes between members that test them. The runs have a frozen core, and on our test molecules r²SCAN's 2p shifts of Al, Si, P and S were on average 6 to 7% larger than all-electron PySCF's, by up to 0.6 eV, and some metals' were off by as large a share or more. A small shift whose initial- and final-state parts nearly cancel can be off by a larger one. A member with unlike atoms of an element gives the sort that its note names. Unless the quantity names an element, that atom can be of another element from one member to the next, as the one that binds comes first. Outside metals each face has its own zero, its vacuum level, so a change of binding energy between faces includes that of their potentials, and spectra wouldn't show it as it stands. Members can differ in their site and coverage, and their own records have the known errors."], "members": [{"member": "SiMe3(NMe2)", "note": "1s of N in SiMe3(NMe2), bonded to 2 C and Si, and to Si of the surface; its sort is unchecked against measurements", "r²SCAN": 406.12, "HSE06": 406.21, "PBEsol": 406.2}, {"member": "SiMe3(NEt2)", "note": "1s of N in SiMe3(NEt2), bonded to 2 C and Si, and to Si of the surface; its sort is unchecked against measurements", "r²SCAN": 405.84, "HSE06": 405.95, "PBEsol": 405.93}, {"member": "SiMe3(NC4H8)", "note": "1s of N in SiMe3(NC4H8), bonded to 2 C and Si, and to Si of the surface; its sort is unchecked against measurements", "r²SCAN": 405.9, "HSE06": 406.01, "PBEsol": 406.0}, {"member": "SiMe3(NHSiMe3)", "note": "1s of N in SiMe3(NHSiMe3), bonded to H and 2 Si, and to Si of the surface; its sort is unchecked against measurements", "r²SCAN": 405.33, "HSE06": 405.41, "PBEsol": 405.33}], "agreement": {"margin": 0.1, "all methods": {"on_each_member's_sign": {"agree": 4, "disagree": 0}, "on_each_pair's_order": {"agree": 5, "disagree": 0, "too_close_to_tell": 1}}, "HSE06 against r²SCAN": {"on_each_member's_sign": {"agree": 4, "disagree": 0}, "on_each_pair's_order": {"agree": 5, "disagree": 0, "too_close_to_tell": 1}, "mean_difference": 0.0975, "mean_absolute_difference_as_percent_of_the_mean_size": 0.0, "mean_absolute_difference_in_changes_between_members_as_percent_of_their_mean_size": 4.5}, "PBEsol against r²SCAN": {"on_each_member's_sign": {"agree": 4, "disagree": 0}, "on_each_pair's_order": {"agree": 5, "disagree": 0, "too_close_to_tell": 1}, "mean_difference": 0.0675, "mean_absolute_difference_as_percent_of_the_mean_size": 0.0, "mean_absolute_difference_in_changes_between_members_as_percent_of_their_mean_size": 12.8}}}]}